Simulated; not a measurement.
{"formula": "SrCuSF", "space_group": "P4/nmm", "property": "point defect", "of": {"defect": "V on Cu's site"}, "method": {"name": "r²SCAN supercell at one k-point, searched from several starting structures in PBEsol, relaxed in VASP, given its energies by single points in our DFT code, corrected for its size, and set against HSE06's band edges", "program": "VASP 6.6.1 for the supercells' structures, with our DFT code for their energies, our DFT code for the band edges and the permittivity, and pydefect 0.10.1 for the correction", "known_error": "Twenty-nine levels of Ti to Cu, nearly all in tetrahedral semiconductors, were 0.2 eV from measured ones on average, but both in gaps of over 3.5 eV were 0.8 too high; formation energies were 0.5 eV off for Schottky and Frenkel pairs, nearly all in halides, and a like calculation of neutral oxygen vacancies was 0.8 eV off. All those tests but the oxygen vacancies' had VASP's energies for the supercells, and not our DFT code's. The cells weren't relaxed again in our DFT code, which would usually change the energies only slightly. A capture's relaxation and emission peak are more sensitive to that."}, "notes": ["Charges from +4 to −2 were calculated, in a supercell of 64 atoms whose images lie 11.1 Å apart. There, at one mean-value k-point, away from Γ, VASP relaxed 43 defect structures with PBEsol, and then, with r²SCAN, the best at each charge that the defect held. A relaxation stops, often at its first step in the second functional, once it is predicted to gain under 4 meV more in the first or 8 meV in the second, and that gain is counted. One that runs out of steps may have up to 50 meV left. The size correction (after Kumagai and Oba) uses a static permittivity of 10.9 to 13.3 by axis.", "F₂ is taken as no richer than at 1000 K and 1 bar, and all else is at 0 K.", "The remaining notes are on the crystal's structure and ground state.", "r²SCAN puts Cu's and Ag's filled d levels too high, so such a compound's gap is typically 0.6 to 1.1 eV too narrow, and can close."], "caution": "Some of these results are doubtful; see the notes after them.", "structure": {"origin_choice": 2, "cell": {"a": 3.935, "c": 8.664}, "sites": [["Sr", "2c", 0.25, 0.25, 0.3308], ["Cu", "2a", 0.75, 0.25, 0], ["S", "2c", 0.25, 0.25, 0.8396], ["F", "2b", 0.75, 0.25, 0.5]], "relaxed_in": "r²SCAN", "starting_structure": "a calculated one from the Materials Project"}, "values": {"host_band_gap_eV": 2.87, "stable_charges": [2, 1, 0, -1], "further_charges_may_be_stable": true, "transition_levels": [{"charges": "+2/+1", "above_valence_band_eV": 0.86, "below_conduction_band_eV": 2.01}, {"charges": "+1/0", "above_valence_band_eV": 1.81, "below_conduction_band_eV": 1.06}, {"charges": "0/-1", "above_valence_band_eV": 2.27, "below_conduction_band_eV": 0.6}], "formation_energy_with_fermi_level_at_valence_band_top_eV": {"+2": 0.7, "+1": 1.56, "0": 3.38, "-1": 5.64, "-2": 8.6}, "formation_energy_with_fermi_level_in_mid_gap_eV": 3.0, "growth_for_these_energies": {"favours_the_defect": "most", "chemical_potentials_from_elements_at_0_K_eV": {"V": -2.54, "Cu": 0.0}, "in_equilibrium_with": ["elemental Cu", "solid SrF₂ from the Materials Project", "solid SrS from the Materials Project", "solid Cu₃VS₄ from the Materials Project"]}, "unpaired_electrons": {"+2": 2, "+1": 3, "0": 4, "-1": 5}, "capture_of_a_carrier": {"charge_before": 0, "captures": "hole", "zero_phonon_line_eV": 1.81, "relaxation_energy_eV": 0.46, "mean_phonon_energy_meV": 25, "huang_rhys_factor": null, "classical_barrier_to_nonradiative_capture_eV": null, "emission_peak_if_radiative_eV": 1.36, "emission_width_at_300_K_eV": 0.37}}, "ground_state": {"method": "r²SCAN", "program": "our DFT code", "energy_above_hull_meV_per_atom": 0, "magnetic_order": "none"}, "notes_on_the_results": {"notes": ["Aligned by the mean electrostatic potential, HSE06's valence-band top lies 0.71 eV below r²SCAN's, and its conduction-band bottom 0.10 eV above r²SCAN's, whose gap is 2.06 eV with the supercell's settings. Unless it is said below, a deep level stays put while those edges move, so its depth changes by that edge's shift.", "The formation energies and levels are from single points in our DFT code with r²SCAN, at the same k-point, on the structures that VASP relaxed: the perfect cell's and the defect's at charges of +4, +3, +2, +1, 0, −1 and −2. The elements' energies are our DFT code's too, as the chemical potentials are. The structures, the spins, the orbitals that decide which states count and the relaxation that follows a capture are VASP's. So are r²SCAN's own gap and band edges above.", "It isn't clear whether one of its orbitals shifts with a band edge from r²SCAN to HSE06, which leaves its level (+3/+2) unsettled.", "At a charge of +3, with one unpaired electron and 73% of the atoms' spin on one V, it has 4 S at 2.28 Å and 4 Cu at 2.86 Å, where Cu had 4 S at 2.41 Å and 4 Cu at 2.78 Å. At a charge of +2, with two unpaired electrons and 92% of the atoms' spin on one V, it has 4 S at 2.33 Å and 4 Cu at 2.83 Å, where Cu had 4 S at 2.41 Å and 4 Cu at 2.78 Å. At a charge of +1, with three unpaired electrons and 93% of the atoms' spin on one V, it has 4 S at 2.37 to 2.43 Å and 4 Cu at 2.80 to 2.94 Å, where Cu had 4 S at 2.41 Å and 4 Cu at 2.78 Å. At a charge of 0, with four unpaired electrons and 90% of the atoms' spin on one V, it has 4 S at 2.44 to 2.52 Å and 4 Cu at 2.77 to 2.86 Å, where Cu had 4 S at 2.41 Å and 4 Cu at 2.78 Å. At a charge of −1, with five unpaired electrons and 81% of the atoms' spin on one V, it has 4 S at 2.46 to 2.68 Å and 4 Cu at 2.68 to 2.94 Å, where Cu had 4 S at 2.41 Å and 4 Cu at 2.78 Å (of which 1 Cu is now 3.01 Å away), and lies 0.3 Å off the site, and one Cu atom has moved 0.8 Å towards the defect's site.", "At a charge of 0 the defect can capture a hole from the valence-band top, which frees 1.81 eV. The atoms then move, by 2.1 amu^½ Å in mass-weighted distance, and give 0.46 eV to phonons, so the emission peaks at 1.36 eV. Of that relaxation, 0.22 eV is the correction for the cell's size, mostly for the ions' polarisation beyond it. The motion and its forces are only those within the cell. By the forces that set off that motion, the phonons' mean energy is 25 meV. That makes the band 0.25 eV wide at half its height in the cold, and 0.37 eV at 300 K. The classical barrier to capture and the Huang–Rhys factor are too sensitive to the small forces that were left on the initial structure to be given. Any error in HSE06's gap passes into these energies. Stiff modes rule the phonons' mean energy, so a Huang–Rhys factor made from it would be a lower bound. This isn't the light of a transition within V's own d or f shells, which wasn't calculated. In our tests in GaN, this method's emission peaks were 0.15 to 0.9 eV too low.", "At a charge of −1 at least one starting structure didn't settle, or rearranged the whole cell, and is left out. Where V has a partly filled d or f shell, its levels are less sure, since r²SCAN misplaces such a shell.", "The energy at a charge of +3 turns on whether one of its orbitals shifts with a band edge from r²SCAN to HSE06, so neither that nor its levels are settled. Whether a charge more positive than +2 is stable isn't known, since that turns on an energy that this method can't give.", "These numbers aren't settled, and are only for information. With the Fermi level at the valence-band top, the formation energy came out at 1.17 eV at a charge of +4 and 0.67 eV at +3. Counted from the valence-band top, the runs put the level (+3/+2) at 0.03 eV.", "Only the nearest neighbours are listed, so longer bonds may be left out. HSE06 often makes so wide a gap too narrow, by a few tenths of an eV or, in the widest, by over 2 eV, so levels may lie further from one edge or both than is given, and one just inside the true gap may be missed. The edges' error also passes into the formation energies of charged states, and of those with a shallow or localised carrier."]}, "run_times": {"this_property": ["Our DFT code, r²SCAN single point, 9 runs: from 7 s (8 atoms, 64 k-points) to 5.0 min (64 atoms, 1 k-point, spin-polarised, charged cell) on 4 vCPUs, summing to 23 min.", "Our DFT code, HSE06 single point (8 atoms, 64 k-points): 14 s on 16 vCPUs (AMD EPYC).", "Our DFT code, r²SCAN single point with band energies (8 atoms, 128 k-points, bands at 4 k-points): 9 s on 4 vCPUs (AMD EPYC).", "Our DFT code, r²SCAN DFPT Γ-point phonons, permittivity and Born charges with their ground state (8 atoms, 100 k-points, further k-points of its own for the field's response): 30 s on 16 vCPUs (AMD EPYC).", "pydefect, finite-size charge corrections, 41 runs: 2 to 4 s each on 4 vCPUs, summing to 90 s.", "Its runs, timed or not, include those on the perfect crystal, and any on an element, but not those behind its hull of competing phases."]}}